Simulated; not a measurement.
{"formula": "La2Zn3InGa4", "space_group": "P-4m2", "property": "orbital make-up of the electronic states", "method": {"name": "r²SCAN, with Löwdin's projections of the states", "program": "our DFT code", "known_error": "In our tests on 61 crystals, our DFT code and VASP agreed within 0.05 eV on a centre and 1 point on a share nine times in ten, but another choice of orbitals often changes a share by 10 to 60% of itself, and typically moves a centre by 0.1 eV, or by 0.3 for an early metal's d and 0.7 for a metal's p."}, "notes": ["Our DFT code projects the states on free atoms' orbitals, made orthogonal by Löwdin's method, and our own script averages over energy, so counts and shares are approximate.", "A shell's centre is the mean energy of the middle 80% of its filled states, over all its element's atoms, and its marks are the means around their 10% and 90% points. Its count includes its share of the bonds, so a formally empty shell has one too.", "In our tests against measurement (in arXiv:1505.05245 and arXiv:2007.11150), r²SCAN put the d states of Zn and Cd 1.6 to 3.2 eV too high.", "Energies are from the Fermi level, and states are counted down to −12 eV, or −17 for La 5d, Zn 3d, In 5s, In 5p, Ga 4s and Ga 4p. A shell may have gaps between its marks, so its centre is a mean and needn't be a level. Weight in a distant band can pull a mark far out, and the centre too.", "Densities of states are of both spins, and are converged to about 5%, except beside narrow peaks and in dips. Those at the Fermi level are averaged over about 0.1 eV, so beside a steep edge they take in its tail.", "The rest of the states lies in shells that aren't named, such as most elements' outer s, or in no orbital, as between the atoms. Most metals' empty p shells aren't projected on, so their neighbours' counts and shares take in part of that weight.", "The d shell of La is wide enough to take in part of the neighbours' states, so its weight in the filled states and at the Fermi level can be too high.", "The f shell of La is empty in the free atom, so its count is mixed in from other states, and its weight in the filled states and at the Fermi level depends much on the projection.", "These states are calculated without spin–orbit coupling, which would split In 5p."], "structure": {"cell": {"a": 4.34, "c": 10.836}, "sites": [["La", "2g", 0, 0.5, 0.2591], ["Zn", "1a", 0, 0, 0], ["Zn", "2g", 0, 0.5, 0.6269], ["In", "1b", 0.5, 0.5, 0], ["Ga", "1c", 0.5, 0.5, 0.5], ["Ga", "1d", 0, 0, 0.5], ["Ga", "2g", 0, 0.5, 0.8524]], "relaxed_in": "r²SCAN", "starting_structure": "a calculated one from the Alexandria database"}, "values": {"filled_shells": {"La 5d": {"electrons_per_atom": 2.3, "centre_eV": -2.39, "lower_mark_eV": -7.0, "upper_mark_eV": -0.5}, "La 4f": {"electrons_per_atom": 0.2, "centre_eV": -1.54, "lower_mark_eV": -4.9, "upper_mark_eV": -0.2}, "Zn 3d": {"electrons_per_atom": 9.9, "centre_eV": -7.68, "lower_mark_eV": -8.0, "upper_mark_eV": -7.3}, "In 5s": {"electrons_per_atom": 1.0, "centre_eV": -6.61, "lower_mark_eV": -9.5, "upper_mark_eV": -3.0}, "In 5p": {"electrons_per_atom": 2.2, "centre_eV": -3.8, "lower_mark_eV": -8.1, "upper_mark_eV": -1.1}, "Ga 4s": {"electrons_per_atom": 1.2, "centre_eV": -6.55, "lower_mark_eV": -9.3, "upper_mark_eV": -2.6}, "Ga 4p": {"electrons_per_atom": 2.6, "centre_eV": -2.86, "lower_mark_eV": -7.2, "upper_mark_eV": -0.8}}, "states_at_the_fermi_level_per_eV_per_atom": 0.27, "mean_states_per_eV_per_atom_in_ranges_from_the_fermi_level": {"−1.5 to 0 eV": 0.4, "−0.3 to 0 eV": 0.28, "0 to 0.3 eV": 0.23, "0 to 1.5 eV": 0.4}, "shares_at_the_fermi_level_percent": {"Ga 4p": 39, "La 5d": 31, "La 4f": 7, "Ga 4s": 7, "In 5p": 5, "Zn 3d": 1, "In 5s": 1, "the rest": 9}, "states_at_the_fermi_level_per_eV_per_atom_of_its_element": {"La 5d": 0.42, "La 4f": 0.1, "Zn 3d": 0.012, "In 5s": 0.025, "In 5p": 0.13, "Ga 4s": 0.048, "Ga 4p": 0.27}}, "ground_state": {"method": "r²SCAN", "program": "our DFT code", "energy_above_hull_meV_per_atom": 13, "magnetic_order": "none"}, "notes_on_the_results": {"notes": ["Within 1.5 eV of the Fermi level the density of states, per eV and atom and averaged over about 0.1 eV, is highest (0.90) at the upper end of that range. Within 1.5 eV of the Fermi level it is lowest (0.13) at +0.45 eV."]}, "run_times": {"this_property": ["Our DFT code, r²SCAN single point with density of states (10 atoms, 256 k-points, 1,350-point k-mesh for the density of states): 32 s on 16 vCPUs (AMD EPYC)."]}}